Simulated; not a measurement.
{"property": "binding energies and charge levels of a defect pair", "host": "wurtzite AlN", "formula": "AlN", "space_group": "P6_3mc", "defect": "Ge on a site of Al next to Li on a site of Al", "symbol": "Ge_Al–Li_Al", "method": "The defects' values and the gaps are calculated by DFT, and not measured. The main ones are the hybrid HSE06's, with PBE0's and r²SCAN's beside them where those were obtained. The program is the DFT code (and for some runs version 0.2.0), a plane-wave PAW code, at 420 eV, with one mean-value k-point in each supercell. In every functional the cell is held at r²SCAN's lattice, and the host's sites and the distances between them are r²SCAN's. At each charge r²SCAN relaxed many starts in the small cell (sites, bonds made or broken, spins and random moves), and the best of those in the main cell. HSE06 then relaxed the best few at the charges that might be stable, with further starts where a carrier might settle on one atom. PBE0, whose gap is wider, relaxed HSE06's lowest states again. Charged cells have Kumagai and Oba's correction (Phys. Rev. B 89, 195205), by our own code, with the static permittivity. Band edges are the perfect crystal's in the same functional, a hybrid's from a coarse mesh plus r²SCAN's change to a fine one, and they aren't shifted to the measured gap. As a check of the size, r²SCAN's lowest structures were relaxed again in the large cell. There is no spin–orbit coupling, dispersion term or vibrational energy. Each run's spin is collinear and fixed. Open shells with no net spin were tried only on dangling bonds in a covalent crystal, or where some moments had turned over by themselves. Holes on separate anions were mostly tried only with parallel spins, so their net spin is undecided.", "known_error": "Against 60 measured levels of pairs, most of them in Si and none a deep one in an oxide, this method's HSE06 missed by 0.09 eV on average and by at most 0.42, so close levels or spins may be in the wrong order, and 14 of the 60 came out metastable or at or beyond a band's edge. Against 18 measured binding energies HSE06 missed by 0.21 eV on average and by at most 0.74, nearly always binding too strongly. Other functionals' values weren't checked against measurements. Levels in wide-gap oxides and nitrides are probably less sure, since they move with the share of exact exchange. The large cell moved about 95% of r²SCAN's levels and bindings by 0.09 eV or less, though it tends to move a layered host's further. Searching 61 defects again, with three times the random moves, found a lower state in HSE06 for 5 of them, by 0.2 to 0.5 eV, and at 7 of 183 stable charges.", "definitions": "The two parts are nearest neighbours of their kinds of site, and an interstitial lies beside its partner or on an atom beside it. A binding energy is the separate parts' energy less the pair's, so it's positive where they attract. At a fixed charge the parts share it in the cheapest way that their counted states allow, which may leave a hole (h⁺) or an electron (e⁻) to the crystal. At a given Fermi level each has its own stable charge, and electrons come and go at that level. A neutral defect is the lowest of its neutral state and its charged ones with their carriers given to the crystal, at the band's edge or self-trapped. Each charge has the lowest sites, shape and spin that were found for it, so a level may join states on unlike sites. Levels are thermodynamic. Stable charges, structures and unlabelled values are HSE06's. A level at or just beyond an edge is of a localised state, and may lie inside the real gap, above all where HSE06's is too narrow. Another functional's values are for the same charges, from its own valence band, and may lie outside its own gap. They're left out where no such state was obtained in it, or its lowest isn't counted. A state isn't counted if a carrier has over 30% of its weight spread on the far half of the atoms, so shallow, hydrogen-like levels are missing, and such a donor or acceptor shows as charged across the gap. Nor is one in which the host breaks down at an extreme charge, by joining its anions with more holes than the parts bring or by further atoms leaving their sites, though most that have a milder charge's shape do count, as do most pairs with v_O at +2. Such states weren't searched in full. A state's energy is its cell's less the perfect cell's, with its electrons exchanged at the valence band's top and no reservoir for its atoms. Its nearest atoms are in Å from its middle. An atom's moment is the spin in its share of the cell, which can be a neighbour's dangling bond's. A small v is a vacancy.", "notes_with_values_in_HSE06_unless_they_name_another_method": ["Some of these results are doubtful; see the notes after them."], "band_gap_eV": {"HSE06": 5.6, "PBE0": 6.32, "r2SCAN": 4.88}, "binding_energies": {"at_fixed_charge": [{"reaction": "Ge_Al(+1) + Li_Al(0) → Ge_Al–Li_Al(+1)", "binding_eV": {"HSE06": 0.28, "PBE0": 0.28, "r2SCAN": 0.28, "r2SCAN_in_the_large_cell": 0.28}}, {"reaction": "Ge_Al(+1) + Li_Al(-1) → Ge_Al–Li_Al(0)", "binding_eV": {"HSE06": 0.73, "PBE0": 0.73, "r2SCAN": 0.72, "r2SCAN_in_the_large_cell": 0.72}}, {"reaction": "Ge_Al(+1) + Li_Al(-2) → Ge_Al–Li_Al(-1)", "binding_eV": {"HSE06": 1.19, "PBE0": 1.19, "r2SCAN": 1.19, "r2SCAN_in_the_large_cell": 1.17}}], "by_fermi_level_in_HSE06": [{"fermi_level": "the valence band's top", "reaction": "Ge_Al(+1) + Li_Al(+1) + e⁻ → Ge_Al–Li_Al(+1)", "doubt": "Undecided, since in HSE06 it would move by -0.5 eV with the rearranged states that aren't counted.", "binding_eV": {"HSE06": -0.2}}, {"fermi_level": "mid-gap", "reaction": "Ge_Al(+1) + Li_Al(-2) → Ge_Al–Li_Al(-1)", "binding_eV": {"HSE06": 1.19}}, {"fermi_level": "the conduction band's bottom", "reaction": "Ge_Al(-1) + Li_Al(-2) → Ge_Al–Li_Al(-1) + 2 e⁻", "binding_eV": {"HSE06": -0.47}}], "between_neutral_defects_in_HSE06": {"binding_eV": {"HSE06": 4.87}, "with_their_carriers_in_the_crystal": []}, "further_apart_in_r2SCAN": {"charge": -1, "about": "Some pairings beyond nearest neighbours, on the nearest pair's kinds of site, each relaxed once at its spin, with no search. A negative energy means that it's bound more strongly.", "pairings": [{"sites_apart_Å": 4.37, "energy_above_the_nearest_pair_eV": {"r2SCAN": 0.37}}, {"sites_apart_Å": 4.37, "energy_above_the_nearest_pair_eV": {"r2SCAN": 0.38}}]}}, "stable_charges_in_HSE06": [1, 0, -1], "charge_transition_levels": [{"transition": "(+1/0)", "above_valence_band_eV": {"HSE06": 0.65, "PBE0": 1.02, "r2SCAN": 0.19, "r2SCAN_in_the_large_cell": 0.19}, "below_conduction_band_in_HSE06_eV": 4.95}, {"transition": "(0/-1)", "above_valence_band_eV": {"HSE06": 1.35, "PBE0": 1.72, "r2SCAN": 0.88, "r2SCAN_in_the_large_cell": 0.9}, "below_conduction_band_in_HSE06_eV": 4.25}], "levels_at_or_just_beyond_an_edge_in_HSE06": [{"transition": "(-1/-3)", "above_valence_band_eV": {"HSE06": 5.65, "PBE0": 6.04, "r2SCAN": 5.05, "r2SCAN_in_the_large_cell": 5.04}, "below_conduction_band_in_HSE06_eV": -0.05, "below_conduction_band_in_PBE0_eV": 0.28}], "parts_alone": {"Ge_Al": {"stable_charges_in_HSE06": [1, -1], "charge_transition_levels": [{"transition": "(+1/-1)", "above_valence_band_eV": {"HSE06": 4.77, "PBE0": 5.15, "r2SCAN": 4.16, "r2SCAN_in_the_large_cell": 4.16}, "below_conduction_band_in_HSE06_eV": 0.83}], "levels_of_metastable_charges_between": [{"transition": "(+1/0)", "above_valence_band_eV": {"HSE06": 5.24, "PBE0": 5.63, "r2SCAN": 4.56, "r2SCAN_in_the_large_cell": 4.56}, "below_conduction_band_in_HSE06_eV": 0.36}, {"transition": "(0/-1)", "above_valence_band_eV": {"HSE06": 4.3, "PBE0": 4.67, "r2SCAN": 3.76, "r2SCAN_in_the_large_cell": 3.75}, "below_conduction_band_in_HSE06_eV": 1.3}]}, "Li_Al": {"stable_charges_in_HSE06": [1, 0, -1, -2], "charge_transition_levels": [{"transition": "(+1/0)", "above_valence_band_eV": {"HSE06": 0.48, "PBE0": 0.85, "r2SCAN": 0.08, "r2SCAN_in_the_large_cell": 0.07}, "below_conduction_band_in_HSE06_eV": 5.12}, {"transition": "(0/-1)", "above_valence_band_eV": {"HSE06": 1.1, "PBE0": 1.47, "r2SCAN": 0.63, "r2SCAN_in_the_large_cell": 0.63}, "below_conduction_band_in_HSE06_eV": 4.5}, {"transition": "(-1/-2)", "above_valence_band_eV": {"HSE06": 1.81, "PBE0": 2.18, "r2SCAN": 1.35, "r2SCAN_in_the_large_cell": 1.36}, "below_conduction_band_in_HSE06_eV": 3.79}]}}, "states": [{"method": "HSE06", "charge": 3, "stable_for_fermi_levels_eV": null, "net_spin_μB": 0, "structure": "One Ge lies on a 4-fold site of Al, with 4 N at 1.82 to 1.88 Å. One Li lies 0.36 Å from a 4-fold site of Al, with 3 N at 1.89 to 2.14 Å. Those two atoms are 3.13 Å apart.", "energy_eV": {"HSE06": -3416.153}, "of_which_Kumagai_Oba_correction_eV": 1.498}, {"method": "HSE06", "charge": 2, "stable_for_fermi_levels_eV": null, "net_spin_μB": 1, "structure": "One Ge lies on a 4-fold site of Al, with 4 N at 1.82 to 1.88 Å. One Li lies on a 4-fold site of Al, with 4 N at 1.92 to 2.27 Å. Those two atoms are 3.12 Å apart. Its largest moments, in μB, are -0.74 on N, 0.74 on N and 0.73 on N. With opposed moments it may be a broken-symmetry stand-in, in which case the true spin state and the gaps to other spins may differ.", "energy_eV": {"HSE06": -3418.493}, "of_which_Kumagai_Oba_correction_eV": 0.753}, {"method": "HSE06", "charge": 1, "stable_for_fermi_levels_eV": [0.01, 0.65], "net_spin_μB": 2, "structure": "One Ge lies on a 4-fold site of Al, with 4 N at 1.82 to 1.89 Å. One Li lies on a 4-fold site of Al, with 4 N at 1.90 to 2.30 Å. Those two atoms are 3.03 Å apart. Its largest moments, in μB, are 0.76 on N and 0.73 on N.", "energy_eV": {"HSE06": -3418.485}, "of_which_Kumagai_Oba_correction_eV": 0.174, "nearest_atoms": ["Ge -0.78 -1.30 0.08", "Li 0.78 1.30 -0.08", "N -0.87 0.42 -0.51", "N 0.76 -2.20 -0.49", "N -2.31 -2.22 -0.49", "N -0.77 -1.32 1.97", "N 2.42 0.45 -0.50", "N 0.79 3.41 -0.58", "N 0.79 1.38 2.21"], "next_state_found": {"method": "HSE06", "higher_by_eV": {"HSE06": 0.0}, "net_spin_μB": 0, "structure": "One Ge lies on a 4-fold site of Al, with 4 N at 1.82 to 1.89 Å. One Li lies on a 4-fold site of Al, with 4 N at 1.89 to 2.31 Å. Those two atoms are 3.04 Å apart. Its largest moments, in μB, are -0.76 on N and 0.73 on N. With opposed moments it may be a broken-symmetry stand-in, in which case the true spin state and the gaps to other spins may differ."}}, {"method": "HSE06", "charge": 0, "stable_for_fermi_levels_eV": [0.65, 1.35], "net_spin_μB": 1, "structure": "One Ge lies on a 4-fold site of Al, with 4 N at 1.82 to 1.89 Å. One Li lies on a 4-fold site of Al, with 4 N at 1.94 to 2.33 Å. Those two atoms are 2.90 Å apart. Its largest moments, in μB, are 0.74 on N.", "energy_eV": {"HSE06": -3417.84}, "of_which_Kumagai_Oba_correction_eV": 0, "nearest_atoms": ["Ge -0.79 0.46 -1.13", "Li 0.79 -0.46 1.13", "N -0.89 0.52 0.69", "N 0.75 -0.43 -1.75", "N -2.32 -0.44 -1.77", "N -0.78 2.23 -1.77", "N 2.42 0.51 0.72", "N 0.77 -2.35 0.72", "N 0.77 -0.45 3.46"], "next_state_found": {"method": "HSE06", "higher_by_eV": {"HSE06": 0.07}, "net_spin_μB": 1, "structure": "One Ge lies on a 4-fold site of Al, with 4 N at 1.81 to 1.89 Å. One Li lies on a 4-fold site of Al, with 4 N at 1.94 to 2.32 Å. Those two atoms are 3.07 Å apart. Its largest moments, in μB, are 0.77 on N."}}, {"method": "HSE06", "charge": -1, "stable_for_fermi_levels_eV": [1.35, 5.6], "net_spin_μB": 0, "structure": "One Ge lies on a 4-fold site of Al, with 4 N at 1.81 to 1.89 Å. One Li lies on a 4-fold site of Al, with 4 N at 2.01 to 2.06 Å. Those two atoms are 3.07 Å apart.", "energy_eV": {"HSE06": -3416.489}, "of_which_Kumagai_Oba_correction_eV": 0.208, "nearest_atoms": ["Ge -0.79 0.46 -1.24", "Li 0.79 -0.46 1.24", "N -0.90 0.52 0.57", "N 0.74 -0.43 -1.88", "N -0.79 2.23 -1.89", "N -2.33 -0.43 -1.89", "N 2.42 0.52 0.58", "N 0.76 -2.36 0.58", "N 0.76 -0.44 3.27"], "next_state_found": {"method": "HSE06", "higher_by_eV": {"HSE06": 0.06}, "net_spin_μB": 0, "structure": "One Li lies on a 4-fold site of Al, with 4 N at 2.00 to 2.09 Å. One Ge lies on a 4-fold site of Al, with 4 N at 1.80 to 1.91 Å. Those two atoms are 3.08 Å apart."}}, {"method": "HSE06", "charge": -2, "stable_for_fermi_levels_eV": null, "net_spin_μB": 1, "structure": "One Ge lies on a 4-fold site of Al, with 4 N at 1.87 to 2.02 Å. One Li lies on a 4-fold site of Al, with 4 N at 2.02 to 2.08 Å. Those two atoms are 3.22 Å apart. Its largest moments, in μB, are 0.28 on Ge, 0.15 on N, 0.15 on N and 0.14 on N.", "energy_eV": {"HSE06": -3410.349}, "of_which_Kumagai_Oba_correction_eV": 0.793}, {"method": "HSE06", "charge": -3, "stable_for_fermi_levels_eV": null, "net_spin_μB": 0, "structure": "One Ge lies on a 4-fold site of Al, with 3 N at 1.88 to 2.04 Å. One Li lies on a 4-fold site of Al, with 4 N at 2.02 to 2.06 Å. Those two atoms are 3.08 Å apart. Of the host's other atoms, these have drawn together: Al–N from 3.08 to 1.95 Å.", "energy_eV": {"HSE06": -3405.186}, "of_which_Kumagai_Oba_correction_eV": 1.718}, {"method": "HSE06", "charge": -4, "stable_for_fermi_levels_eV": null, "net_spin_μB": 1, "structure": "One Li lies on a 4-fold site of Al, with 4 N at 2.01 to 2.07 Å. One Ge lies 0.36 Å from a 4-fold site of Al, with 2 N at 1.91 to 2.04 Å. Those two atoms are 3.21 Å apart. Of the host's other atoms, these have drawn together: Al–N from 3.08 to 1.96 Å. Its largest moments, in μB, are 0.38 on Ge and 0.12 on N.", "energy_eV": {"HSE06": -3398.342}, "of_which_Kumagai_Oba_correction_eV": 3.055}], "search": {"charges_tried": [-5, -4, -3, -2, -1, 0, 1, 2, 3], "r2SCAN_relaxations_in_the_small_cell": 504, "r2SCAN_relaxations_in_the_main_cell": 73, "HSE06_relaxations": 37}, "host_crystal": {"lattice": "relaxed in r²SCAN", "primitive_cell_Å": ["3.1066 0.0000 0.0000", "-1.5533 2.6904 0.0000", "0.0000 0.0000 4.9785"], "atoms_Å": ["Al 0.0000 1.7936 0.0010", "Al 1.5533 0.8968 2.4902", "N 0.0000 1.7936 1.9008", "N 1.5533 0.8968 4.3900"], "static_permittivity_in_r2SCAN_xx_yy_zz": [7.7, 7.7, 9.1], "supercells": {"small": {"atoms": 72, "nearest_image_Å": 9.6}, "main": {"atoms": 160, "nearest_image_Å": 12.4, "matrix": [[-4, 0, 0], [1, -2, 2], [2, 5, 0]], "k_point": [0.188, 0.145, 0.25]}, "large": {"atoms": 320, "nearest_image_Å": 15.9}}}, "notes_on_the_results": {"notes_with_values_in_HSE06_unless_they_name_another_method": ["Ge_Al–Li_Al(+1) has another spin within 0.1 eV, so its spin is undecided.", "Li_Al(+1) has another spin within 0.1 eV, so its spin is undecided.", "Li_Al(+3) has a state in which atoms of the host have joined or left their sites to take the further holes, which isn't counted. It would lie under the less positive charges for a Fermi level below 0.23 eV.", "Li_Al(+4) has a state in which atoms of the host have joined or left their sites to take the further holes, which isn't counted. It would lie under the less positive charges for a Fermi level below 0.09 eV."]}, "run_times": ["search of many r²SCAN relaxations, four at a time, in the small cell, 13 runs (72 atoms): 351 to 1,190 s each on 16 vCPUs (AMD EPYC, Intel Xeon).", "r²SCAN relaxation, in the main cell, 77 runs: 26 to 1,573 s each on 8 vCPUs (AMD EPYC, Intel Xeon).", "HSE06 band edges, in the primitive cell (4 atoms): 8 s on 32 vCPUs (AMD EPYC).", "r²SCAN band edges, in the primitive cell, 2 runs (4 atoms): 6 to 10 s each on 32 vCPUs (AMD EPYC).", "HSE06 relaxation, in the main cell, 38 runs: 5 to 14 s each on one H100.", "r²SCAN relaxation, in the large cell: 29 s on 32 vCPUs (AMD EPYC).", "r²SCAN relaxation, in the large cell, 5 runs: 5 to 8 s each on one H100.", "PBE0 relaxation, in the main cell, 6 runs: 4 to 7 s each on one H100.", "PBE0 band edges, in the primitive cell (4 atoms): 9 s on 32 vCPUs (AMD EPYC)."]}